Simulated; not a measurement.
{"formula": "C2H7O8P2Yb", "space_group": "P-1", "property": "refractive index and optical absorption", "method": {"name": "r²SCAN+rVV10 by independent particles, moved to HSE06's gap, without excitons, local fields, phonons or spin–orbit coupling", "program": "dft", "known_error": "We have no test on compounds of ytterbium, and in our tests on 54 other crystals with direct gaps over 1.2 eV, it missed the refractive index measured below the gap by 3% on average."}, "notes": ["Spin–orbit coupling, which is left out, splits a partly filled f shell, and may change the gap and this spectrum markedly.", "The onsets share the error of HSE06's gap. We have no test on such magnets, and in our tests on 44 magnetic insulators of 3d metals HSE06 missed the measured gap by 0.7 eV on average.", "Coordinates of k are in the reciprocal axes of the conventional cell.", "The remaining notes are on the crystal's structure and ground state.", "r²SCAN binds trivalent Yb too weakly, by about 0.6 eV for each Yb atom beyond its usual error, and divalent YbCl₂ by 0.4, in our tests against measurement. It also puts Yb's filled 4f levels too high, which narrows the gap of a compound of divalent Yb or closes it.", "Beside the open 4f shell of trivalent Ce, Eu or Yb, the gap in r²SCAN+rVV10 usually opens at the 4f levels, and was 4 to 8 times too narrow in our tests on five oxides.", "r²SCAN+rVV10 can choose the wrong magnetic order, or give one to a crystal that really has none."], "caution": "Some of these results are doubtful; see the notes after them.", "structure": {"cell": {"a": 5.451, "b": 6.914, "c": 11.367, "alpha": 72.32, "beta": 82.56, "gamma": 77.57}, "sites": [["Yb", "2i", 0.134, 0.2493, 0.0954], ["H", "2i", -0.0541, 0.7541, 0.5501], ["H", "2i", 0.0883, 0.6842, 0.3657], ["H", "2i", 0.1699, 0.0267, 0.5341], ["H", "2i", 0.4552, 0.8402, 0.3092], ["H", "2i", 0.2801, 0.2914, 0.7615], ["H", "2i", 0.4229, 0.2115, 0.4774], ["H", "2i", 0.3771, 0.4019, 0.6052], ["C", "2i", 0.3831, 0.5764, 0.2652], ["C", "2i", 0.5566, 0.6882, 0.3043], ["P", "2i", 0.2887, 0.7207, 0.108], ["P", "2i", 0.4634, 0.6917, 0.7177], ["O", "2i", 0.1618, 0.5541, 0.3472], ["O", "2i", 0.1377, 0.9271, 0.1202], ["O", "2i", 0.1213, 0.1724, 0.5297], ["O", "2i", 0.1175, 0.6027, 0.0674], ["O", "2i", 0.209, 0.7104, 0.7851], ["O", "2i", 0.3491, 0.1986, 0.2543], ["O", "2i", 0.474, 0.2612, 0.9766], ["O", "2i", 0.4153, 0.7802, 0.5741]], "relaxed_in": "r²SCAN+rVV10", "starting_structure": "a measured one from the Crystallography Open Database"}, "values": {"refractive_index_at_long_wavelengths": 1.58, "electronic_permittivity": 2.48, "refractive_index_at_589_nm": 1.59, "refractive_index_at_589_nm_by_polarisation": {"at 31° from c": 1.57, "nearly perpendicular to the ac plane": 1.58, "at 37° from a": 1.62}, "birefringence_at_long_wavelengths": 0.042, "birefringence_at_589_nm": 0.046, "abbe_number": 62, "onset_of_direct_absorption_at_1_per_μm_eV": 4.2, "onset_above_band_gap_eV": 0.06, "onset_of_direct_absorption_at_10_per_μm_eV": 4.31, "direct_absorption_at_589_nm_per_μm": 0, "efficiency_of_an_ideal_solar_cell_0.5_μm_thick_by_direct_absorption_percent": 0.0}, "ground_state": {"method": "r²SCAN+rVV10", "program": "dft", "energy_above_hull_meV_per_atom": 128, "magnetic_order": "ferromagnetic", "kind_of_order_is_decided_in_this_method": false}, "notes_on_the_results": {"notes": ["The shift to HSE06's gap, of 3.46 eV, is probably set by d or f levels. It would then be false for the other transitions, and this spectrum far from the real one.", "Every transition is moved up by 3.46 eV, which makes the least direct gap 4.18 eV, as in HSE06. The band gap in HSE06 is 4.15 eV, and without a phonon or the flip of a spin nothing is absorbed between the two.", "The transition across r²SCAN+rVV10's least direct gap, at the zone-boundary point k = (0, 0, 0.5), is forbidden or nearly so: its Kane energy 2|p|²/m is under 0.01 eV. No transition at that point up to 3.0 eV higher has a mean Kane energy of 1 eV.", "The polarisations' onsets lie close together: their spread, from where one reaches 1 per μm to where all do, is 0.05 eV.", "Up to 11 eV, the mean ε₂, smoothed, has a peak of 0.62 at 4.4 eV.", "The shift exceeds the gap that it corrects, so the strength of the absorption near the edge is uncertain. Where that absorption is strong, the index is uncertain too, even at long wavelengths. In a magnet one shift for all transitions is crude, and those within an ion's own shell, which colour many such crystals, are missing. Local fields would lower the index and the absorption most for light polarised perpendicular to its layers. In our tests on four layered semiconductors, that index less the one within the layers was 0.2 to 0.6 too high, so a large birefringence may be half the real one, and a small one many times too small or of the wrong sign. r²SCAN+rVV10 misplaces the f levels of Yb, so the transitions from or to them are unreliable.", "The remaining notes are on the crystal's structure and ground state.", "The crystal's relaxation moved far from the starting structure.", "The magnetic order is undecided, since the lowest states are too close to rank with confidence.", "The gap depends on the order: in r²SCAN+rVV10 and on the same k-points, another state, with opposed spins and no net moment, has a gap that is 0.06 eV wider."]}, "run_times": {"this_property": ["HSE06 single point with band energies (40 atoms, 24 k-points, bands at 6 k-points, spin-polarised): 34 min on 16 vCPUs (AMD EPYC).", "r²SCAN+rVV10 single point with independent-particle optics, 2 runs (40 atoms, 144 k-points, spin-polarised): 4.9 min (1 k-point for the optics, 59 empty bands) and 23 min (107 empty bands) on 16 vCPUs (AMD EPYC).", "Together these used 17 vCPU-hours."]}}